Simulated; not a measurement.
{"formula": "AsP", "space_group": "R-3m", "property": "optical response and colour of a metal", "method": {"name": "r²SCAN+rVV10", "program": "dft", "known_error": "In our tests on 21 metals, its reflectance near 633 nm missed the measured one by 4 percentage points in the median, but by 19 to 28 in copper, TiN and AuAl₂, and in an earlier test by 38 in VN."}, "notes": ["The spectrum is that of independent particles, without local fields or spin–orbit coupling. The free electrons' damping isn't calculated, but taken as 0.1 eV. The transitions between bands are smeared by 0.1 eV, and their lifetimes, which would smooth peaks and dips, are left out.", "A reflectance is a flat surface's at normal incidence, and the colour is that of its mirror reflection in daylight. They and ε are means over polarisations. The film is free-standing and has that mean ε, and the sunlight is AM1.5G. The sphere is far smaller than the wavelength, and a value for a range is a mean over photon energy. The dip is the lowest clear local minimum from 390 to 750 nm, and its place is only rough.", "Local fields would change ε most for light polarised perpendicular to its layers.", "The lowest plasmon is taken as the first energy at which ε₁ rises through zero with an ε₂ under 2, or under 5 if that zero is sharp."], "caution": "The crystal's structure or ground state is in some doubt; see the notes after the results.", "values": {"unscreened_plasma_energy_of_free_electrons_eV": 2.22, "least_unscreened_plasma_energy_over_polarisations_eV": 1.47, "polarisation_of_plasmon_and_onset": "across c", "lowest_plasmon_eV": null, "interband_onset_eV": null, "reflectance_percent": {"450 nm": 53, "550 nm": 49, "633 nm": 45, "650 nm": 45}, "permittivity_at_633_nm": {"ε1": 18, "ε2": 15}, "dip_in_reflectance": {"wavelength_nm": 670, "reflectance_percent": 45}, "interband_ε2": {"0.5 eV": 9.8, "0.75 eV": 13, "1 eV": 17, "1.25 eV": 19, "1.5 eV": 16, "2 eV": 15, "3 eV": 19, "5 eV": 13}, "colour_CIELAB": {"L*": 76, "a*": -3, "b*": -4, "C*": 5}, "sunlight_absorbed_by_an_opaque_piece_percent": 52, "daylight_through_a_10_nm_film_percent": 19, "width_of_hyperbolic_range_eV": 0.0, "absorption_of_a_small_sphere_in_water_um2_per_um3": {"400 to 700 nm": 7.4, "700 to 1350 nm": 3.0}, "mean_interband_ε2_from_800_to_2500_nm": 16}, "structure": {"cell": {"a": 3.534, "c": 22.62}, "sites": [["As", "6c", 0, 0, 0.0962], ["P", "6c", 0, 0, 0.3743]], "relaxed_in": "r²SCAN+rVV10", "starting_structure": "a calculated one from the Alexandria database"}, "ground_state": {"method": "r²SCAN+rVV10", "program": "dft", "energy_above_hull_meV_per_atom": 47, "magnetic_order": "none"}, "notes_on_the_results": {"notes": ["The free electrons' plasma energy is 2.22 eV (2.5 across c and 1.5 along c). The plasmon is given for light polarised across c, where the crystal conducts best. That polarisation's ε₁ first rises through zero at 0.37 eV, but with an ε₂ of 19 that is too damped to count as a plasmon. That polarisation has no plasmon up to 17 eV.", "Up to 8 eV, the mean ε₂ of the transitions between bands has local peaks of 19 at 1.2 eV, 29 at 2.6 eV and 24 at 4.0 eV. For light polarised across c, the ε₂ of the transitions between bands is already over 1 at 0.3 eV, the lowest energy that is looked at, so no onset is given.", "At 633 nm, depending on the polarisation, it reflects 47% across c and 42% along c, a contrast of 5 points.", "The absorption of a small sphere of it in water has no strong, clear peak between 0.5 and 5 eV, but rises to 39 μm² per μm³ by 5 eV. The sphere's plasmon needs ε₁ near −3.5 and a small ε₂.", "From 3.91 eV to 4.37 eV, ε₁ is negative for one polarisation and positive for another, and that is the widest of several such stretches. But to count as hyperbolic it has to be larger in size than ε₂ in both, and no such range is 0.05 eV wide. Within that stretch it comes nearest at 4.13 eV, where ε is −5.3 + 23i across c and 5.3 + 23i along c.", "The remaining notes are on the crystal's structure and ground state.", "Another structure of this formula, one from the Materials Project in space group C2/m, lies 22 meV per atom below the crystal."]}, "run_times": {"this_property": ["r²SCAN+rVV10 single point with independent-particle optics (4 atoms, 800 k-points, 25 empty bands): 3.3 min on 4 vCPUs (AMD EPYC)."]}}